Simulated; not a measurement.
{"material": "amorphous SiO₂/largely crystalline HfO₂ with an oxide layer of 50% Ge and 50% Tl", "family": "dipole layers between amorphous silica and largely crystalline hafnia", "design": {"dopant": "Tl", "codopant": "Ge", "share": 50}, "added_cations_1e14_per_cm2": {"Ge": 3.63, "Tl": 3.63}, "method": "Learned potentials made this structure. NEP89 quenched the two films, and PET-MAD relaxed them, and then, with every mass set to 25 u, melted the middle of the stack at 5000 K, held it at 3200 K for 4.5 ps, cooled it to 1400 K in 9 ps and then to 100 K, and relaxed it. r²SCAN at 500 eV (PAW, Γ point, dipole correction) then relaxed it for up to 12 steps, towards 0.12 eV/Å. Atoms tagged 0 stayed where the potentials put them, and those tagged 2 moved as one body. The undoped stacks' and crystalline oxides' values were calculated beforehand in the DFT code, with the same PAW files. A threshold shift is the vacuum step of a blank, which is the same stack with a layer of HfO₂, less this stack's.", "check_against_measurements": "This method missed its check: for six elements, differences between mean shifts were 0.32 V off, where 0.25 was allowed and predicting no change gives 0.44. That supports a large change's direction, and not its size. The other quantities are unchecked. No measured shift was compared for Ge. No measured shift was compared for Tl.", "limits": "There is no silicon channel, gate metal or fixed charge, and the layer was put at the interface by hand. The potentials have no explicit long-range electrostatics. PET-MAD's energies favour large dipoles more than r²SCAN's do, so it probably exaggerates differences between layers. The slab's free faces can set its gap. The melt's height is fixed by an assumed volume for each oxide, which the added thickness mostly repeats.", "note": "This is one small glass. Its step scatters from glass to glass by 0.6 to 1.2 V, depending on the layer, so only the mean of many is a prediction. A state's shares are as the DFT code divides it among the atoms, and another division would give other shares.", "zero_of_the_shifts": "The blank only adds HfO₂ to HfO₂, which should shift nothing, yet its vacuum step lies 0.26 ± 0.05 V from that of the stack with no layer, for an unknown cause. So the zero of these shifts is unsure by about that much, and those from the blank were mostly more negative than the measured ones.", "threshold_shift_of_all_cells_V": {"mean": -0.809, "standard_error": 0.084, "cells": 128, "mean_from_the_stack_with_no_layer": -0.544}, "r2SCAN": {"vacuum_step_hafnia_less_silica_eV": -0.954, "slab_gap_eV": 3.677, "highest_filled_state_shares": {"O": 0.58, "Si": 0.0, "Hf": 0.04, "Tl": 0.37, "Ge": 0.01}, "lowest_empty_state_shares": {"O": 0.43, "Si": 0.03, "Hf": 0.09, "Tl": 0.29, "Ge": 0.16}, "threshold_shift_V": -0.595, "largest_force_left_eV_per_angstrom": 0.068, "dopants": {"Ge": {"effective_coordination_number": 3.97, "oxygen_bond_angstrom": 1.753, "share_of_its_oxygens_on_Si": 0.2, "share_of_its_oxygens_on_Hf": 0.73}, "Tl": {"effective_coordination_number": 4.21, "oxygen_bond_angstrom": 2.789, "share_of_its_oxygens_on_Si": 0.26, "share_of_its_oxygens_on_Hf": 0.79}}, "Si_O_Si_bridges": 44, "oxygens_on_one_Si": 8, "O_O_bonds": 0}, "structure_from_the_learned_potentials": {"cell_angstrom": [10.5, 10.5, 29.0], "elements": "O O Si O O O O O O O Si O O O Si Si O O Si Si O O Si Si O O Si O Si Si O Si Si Si Si Si O Si Si O Si O Si O O O O O Si O O O O O O Si O O O O O O O Si O O Si O O O O O Hf O O Hf O O O O O Hf Hf Hf O Hf O O O O Hf O O O Hf O O Hf Hf O O O O O O O Hf O O O Hf Hf Hf O O O O O O O O Hf O O O Hf Hf Hf O Hf O Hf O O Hf O O O O Hf Hf Hf O O O Tl Tl Ge O O O O O O O Tl Ge Ge O Tl Ge O", "tags": "010111010010110100001001011111000111000000000101000011110111110111111000211212212211112222212211112211211212211121122121221121121222211211221221111111111111111111", "positions_angstrom": [[8.918, 8.432, 8.291], [3.854, 0.181, 12.433], [9.775, 1.052, 7.058], [7.67, 9.902, 10.074], [10.118, 9.036, 10.715], [5.769, 1.001, 11.086], [4.837, 8.443, 7.889], [9.389, 6.558, 12.799], [6.283, 1.078, 8.505], [0.777, 1.049, 6.47], [6.126, 7.824, 12.671], [5.702, 6.305, 5.461], [0.435, 1.001, 11.155], [4.909, 6.477, 9.874], [7.134, 6.383, 6.333], [3.728, 9.4, 11.422], [3.78, 4.45, 5.206], [2.109, 9.531, 5.345], [1.842, 8.138, 6.187], [5.511, 2.351, 7.86], [7.57, 8.535, 12.852], [2.535, 3.349, 7.16], [4.111, 5.93, 5.857], [7.834, 3.766, 10.244], [6.579, 3.515, 7.637], [10.063, 9.02, 13.516], [0.417, 1.724, 9.767], [4.166, 5.172, 12.1], [8.932, 7.934, 13.509], [8.81, 8.698, 9.875], [4.159, 5.885, 7.481], [8.142, 3.76, 7.359], [2.794, 3.078, 8.729], [1.132, 4.443, 10.669], [3.224, 4.034, 12.812], [9.288, 6.094, 11.245], [8.94, 2.442, 6.758], [2.239, 0.499, 6.044], [9.228, 8.556, 6.701], [8.087, 7.658, 5.931], [5.133, 6.892, 8.324], [8.111, 5.044, 6.334], [3.501, 2.99, 5.895], [4.367, 2.756, 8.928], [4.866, 2.257, 6.385], [0.129, 3.272, 10.189], [2.849, 6.98, 5.538], [6.269, 4.26, 10.461], [3.508, 9.333, 8.219], [3.264, 0.193, 7.325], [6.653, 6.576, 7.875], [2.259, 8.384, 7.756], [6.397, 6.349, 12.056], [0.297, 5.83, 10.67], [1.724, 4.204, 12.188], [4.903, 1.414, 12.378], [0.204, 7.961, 6.243], [2.386, 4.375, 9.633], [7.894, 2.144, 10.377], [5.575, 7.615, 14.178], [5.089, 8.57, 11.708], [0.933, 0.728, 13.754], [8.663, 4.085, 8.87], [6.951, 0.852, 9.995], [3.573, 9.677, 9.815], [8.419, 7.172, 10.406], [5.413, 5.504, 11.08], [1.922, 1.794, 9.158], [8.602, 4.621, 11.379], [9.102, 10.183, 6.449], [2.8, 1.732, 5.113], [9.939, 0.973, 8.678], [10.278, 7.988, 23.461], [1.446, 0.019, 20.311], [5.035, 2.808, 19.718], [6.777, 2.741, 23.463], [1.528, 5.005, 20.199], [1.53, 4.034, 23.835], [3.278, 1.265, 22.073], [6.724, 4.89, 18.474], [10.276, 9.24, 21.877], [3.278, 2.739, 23.461], [0.686, 0.651, 15.631], [10.21, 9.095, 19.724], [3.997, 8.004, 18.359], [8.307, 6.461, 18.681], [8.528, 1.595, 23.887], [3.278, 6.516, 22.075], [6.779, 6.515, 22.075], [8.526, 9.284, 23.835], [8.528, 5.403, 22.362], [0.895, 9.042, 15.95], [10.279, 6.518, 22.071], [1.527, 1.593, 23.885], [0.715, 9.892, 12.185], [9.112, 10.292, 15.947], [8.783, 7.787, 20.121], [10.292, 4.042, 19.682], [3.278, 7.99, 23.462], [5.027, 1.593, 23.887], [0.006, 0.289, 18.175], [8.757, 7.537, 15.101], [10.277, 1.267, 22.074], [1.423, 2.649, 19.307], [8.611, 10.42, 20.288], [5.028, 6.843, 23.887], [6.324, 6.182, 15.358], [6.777, 9.239, 21.878], [10.277, 3.99, 21.881], [6.477, 7.519, 19.322], [6.904, 9.408, 19.76], [8.586, 1.267, 17.382], [6.779, 7.988, 23.462], [1.459, 8.12, 19.543], [8.505, 5.002, 20.3], [5.024, 4.034, 23.836], [8.524, 4.035, 23.837], [3.124, 4.119, 17.622], [6.778, 1.266, 22.075], [7.081, 6.843, 17.012], [8.53, 6.843, 23.887], [5.028, 0.153, 22.362], [7.127, 10.464, 18.064], [9.927, 5.277, 18.218], [3.277, 3.99, 21.877], [3.324, 3.876, 19.66], [6.903, 3.498, 19.793], [1.526, 0.154, 22.36], [6.664, 4.354, 14.587], [5.027, 5.404, 22.363], [5.027, 9.284, 23.835], [8.526, 0.154, 22.362], [6.777, 3.988, 21.879], [3.074, 4.109, 14.457], [3.203, 9.207, 19.69], [1.526, 9.284, 23.833], [2.954, 0.207, 18.304], [8.599, 2.619, 19.041], [3.278, 9.238, 21.878], [10.278, 2.739, 23.463], [5.195, 6.409, 18.273], [1.527, 5.404, 22.363], [1.526, 6.843, 23.887], [9.51, 8.077, 17.818], [4.829, 2.618, 16.079], [2.847, 7.604, 14.68], [5.025, 10.364, 16.599], [6.204, 2.733, 15.017], [3.92, 2.684, 12.286], [5.895, 1.654, 13.647], [5.054, 10.115, 20.224], [10.04, 2.172, 16.241], [4.517, 5.459, 19.964], [2.237, 1.832, 16.18], [7.365, 2.053, 16.063], [9.721, 3.482, 14.135], [9.682, 8.664, 16.182], [3.212, 3.264, 16.082], [4.698, 5.978, 16.316], [1.555, 6.582, 17.626], [1.488, 0.995, 18.815], [2.361, 8.745, 11.964]]}, "structure_after_r2SCAN": {"cell_angstrom": [10.5, 10.5, 29.0], "elements": "O O Si O O O O O O O Si O O O Si Si O O Si Si O O Si Si O O Si O Si Si O Si Si Si Si Si O Si Si O Si O Si O O O O O Si O O O O O O Si O O O O O O O Si O O Si O O O O O Hf O O Hf O O O O O Hf Hf Hf O Hf O O O O Hf O O O Hf O O Hf Hf O O O O O O O Hf O O O Hf Hf Hf O O O O O O O O Hf O O O Hf Hf Hf O Hf O Hf O O Hf O O O O Hf Hf Hf O O O Tl Tl Ge O O O O O O O Tl Ge Ge O Tl Ge O", "tags": "010111010010110100001001011111000111000000000101000011110111110111111000211212212211112222212211112211211212211121122121221121121222211211221221111111111111111111", "positions_angstrom": [[8.918, 8.432, 8.291], [3.714, 0.107, 12.38], [9.775, 1.052, 7.058], [7.632, 9.862, 10.063], [10.054, 8.976, 10.738], [5.699, 0.905, 11.047], [4.837, 8.443, 7.889], [9.387, 6.5, 12.717], [6.283, 1.078, 8.505], [0.777, 1.049, 6.47], [6.071, 7.793, 12.69], [5.702, 6.305, 5.461], [0.537, 0.892, 11.12], [4.914, 6.467, 9.876], [7.134, 6.383, 6.333], [3.662, 9.3, 11.404], [3.78, 4.45, 5.206], [2.109, 9.531, 5.345], [1.842, 8.138, 6.187], [5.511, 2.351, 7.86], [7.535, 8.472, 12.824], [2.535, 3.349, 7.16], [4.111, 5.93, 5.857], [7.81, 3.73, 10.231], [6.579, 3.515, 7.637], [10.042, 8.898, 13.503], [0.45, 1.672, 9.766], [4.141, 5.094, 12.076], [8.89, 7.834, 13.463], [8.759, 8.652, 9.874], [4.159, 5.885, 7.481], [8.142, 3.76, 7.359], [2.794, 3.078, 8.729], [1.096, 4.407, 10.643], [3.19, 3.938, 12.753], [9.254, 6.037, 11.183], [8.94, 2.442, 6.758], [2.239, 0.499, 6.044], [9.228, 8.556, 6.701], [8.087, 7.658, 5.931], [5.133, 6.892, 8.324], [8.111, 5.044, 6.334], [3.501, 2.99, 5.895], [4.367, 2.756, 8.928], [4.866, 2.257, 6.385], [0.115, 3.199, 10.213], [2.849, 6.98, 5.538], [6.252, 4.242, 10.432], [3.508, 9.333, 8.219], [3.264, 0.193, 7.325], [6.653, 6.576, 7.875], [2.259, 8.384, 7.756], [6.344, 6.292, 12.108], [0.252, 5.783, 10.584], [1.692, 4.178, 12.156], [4.805, 1.301, 12.32], [0.204, 7.961, 6.243], [2.355, 4.367, 9.615], [7.845, 2.109, 10.384], [5.494, 7.578, 14.179], [5.057, 8.534, 11.697], [0.752, 0.653, 13.768], [8.663, 4.085, 8.87], [6.915, 0.811, 9.996], [3.53, 9.634, 9.811], [8.362, 7.111, 10.356], [5.393, 5.467, 11.074], [1.939, 1.781, 9.137], [8.578, 4.567, 11.369], [9.102, 10.183, 6.449], [2.8, 1.732, 5.113], [9.939, 0.973, 8.678], [10.017, 7.472, 23.345], [1.232, -0.469, 20.214], [4.788, 2.278, 19.579], [6.516, 2.224, 23.347], [1.286, 4.512, 20.091], [1.27, 3.518, 23.719], [3.017, 0.749, 21.958], [6.497, 4.393, 18.302], [10.015, 8.724, 21.761], [3.017, 2.223, 23.345], [0.638, 0.386, 15.648], [9.944, 8.624, 19.623], [3.643, 7.337, 18.305], [8.063, 5.988, 18.529], [8.267, 1.079, 23.771], [3.017, 6.0, 21.959], [6.518, 5.999, 21.959], [8.265, 8.768, 23.719], [8.267, 4.887, 22.246], [0.827, 8.767, 15.933], [10.018, 6.002, 21.955], [1.266, 1.077, 23.769], [0.693, 9.792, 12.185], [9.021, 9.975, 15.879], [8.428, 7.366, 19.964], [10.041, 3.57, 19.564], [3.017, 7.473, 23.346], [4.766, 1.077, 23.771], [-0.262, -0.155, 18.177], [8.683, 7.323, 15.006], [10.016, 0.75, 21.959], [1.247, 2.194, 19.151], [8.346, 9.943, 20.184], [4.767, 6.327, 23.771], [6.196, 5.922, 15.137], [6.516, 8.723, 21.763], [10.016, 3.474, 21.765], [6.184, 7.033, 19.035], [6.667, 8.88, 19.625], [8.401, 0.84, 17.327], [6.518, 7.472, 23.346], [1.171, 7.626, 19.468], [8.245, 4.548, 20.174], [4.763, 3.518, 23.72], [8.263, 3.519, 23.721], [3.136, 3.953, 17.58], [6.517, 0.75, 21.959], [6.992, 6.311, 16.805], [8.269, 6.327, 23.771], [4.767, -0.363, 22.246], [6.933, 9.999, 17.946], [9.694, 4.812, 18.113], [3.016, 3.473, 21.761], [3.119, 3.403, 19.609], [6.629, 3.048, 19.679], [1.266, -0.362, 22.244], [6.587, 4.073, 14.439], [4.766, 4.888, 22.247], [4.766, 8.767, 23.719], [8.265, -0.362, 22.246], [6.516, 3.472, 21.763], [3.023, 3.924, 14.39], [2.947, 8.67, 19.554], [1.265, 8.768, 23.717], [2.651, -0.334, 18.128], [8.356, 2.17, 18.989], [3.017, 8.722, 21.762], [10.017, 2.223, 23.347], [4.921, 5.809, 18.088], [1.266, 4.888, 22.247], [1.266, 6.327, 23.771], [9.342, 7.658, 17.714], [4.779, 2.424, 16.05], [2.661, 7.212, 14.579], [4.887, 10.066, 16.494], [6.141, 2.486, 14.966], [3.878, 2.606, 12.184], [5.769, 1.422, 13.611], [4.79, 9.555, 20.075], [9.963, 1.812, 16.345], [4.406, 4.907, 19.942], [2.171, 1.674, 16.078], [7.272, 1.705, 15.974], [9.777, 3.024, 14.09], [9.613, 8.36, 16.138], [3.174, 3.084, 16.013], [4.55, 5.658, 16.058], [1.294, 6.148, 17.483], [1.262, 0.516, 18.752], [2.31, 8.603, 11.928]]}, "run_times": ["melt and quench of 2 cells with the learned potential PET-MAD, 64 runs (162 atoms): 2,270 to 5,699 s each on 4 vCPUs (AMD EPYC, Intel Xeon).", "r²SCAN relaxation, 128 runs (162 atoms): 89 to 699 s each on 16 vCPUs (AMD EPYC, Intel Xeon).", "HSE06 single point, 4 runs (162 atoms): 408 to 1,136 s each on 16 vCPUs (AMD EPYC, Intel Xeon)."]}